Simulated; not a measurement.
{"formula": "Ba2PrSbO6", "space_group": "Fm-3m", "property": "elastic stiffness", "method": {"name": "r²SCAN, from the stresses under strains of about 1% with the atoms relaxed, at 0 K", "program": "our DFT code", "known_error": "In our tests of r²SCAN on semiconductors and insulators without moments, the bulk modulus was typically 6% from the measured one (167 crystals), and the shear modulus 4%, mostly too high (57)."}, "notes": ["The constants are the independent ones, in Voigt's notation.", "The first three moduli are a polycrystal's, as Hill's means of Reuss's and Voigt's bounds, and they give the sound speeds and the Debye temperature. The hydrostatic bulk modulus is a single crystal's, in the limit of zero pressure. The minimum conductivity is Cahill's estimate of what vibrations alone would carry in the same solid fully disordered, at high temperature, and isn't the crystal's.", "An elastically stable crystal can still have unstable vibrations.", "With 4f held in the core, any softening from those electrons' order or their response to a strain is left out. In our tests on 19 such crystals of trivalent lanthanides, eight of them elements, the bulk modulus was typically 4% from the measured one.", "The values leave out spin–orbit coupling.", "The remaining notes are on the crystal's structure and ground state.", "A real form can lie above another if it is made at high pressure or temperature. DFT can also misrank two forms, as r²SCAN puts rutile above anatase, and hcp Co above bcc.", "Pr is calculated as trivalent, with its 4f electrons held in the core, so their moment and levels are left out. Its PAW file is pslibrary's, regenerated with an added f projector that was set by agreement with VASP.", "Pr's filled 4f level can really lie above the anions' bands, and narrow the gap greatly.", "The gap in r²SCAN is usually too narrow, unless a real 4f level lies inside it.", "The ground state's values with spin–orbit coupling are our DFT code's without it, plus the changes that VASP finds in r²SCAN, since our DFT code can't add it with our PAW files that hold 4f electrons in the core."], "caution": "The crystal's structure or ground state is in some doubt; see the notes after the results.", "structure": {"cell": {"a": 8.639}, "sites": [["Ba", "8c", 0.25, 0.25, 0.25], ["Pr", "4a", 0, 0, 0], ["Sb", "4b", 0.5, 0.5, 0.5], ["O", "24e", 0.2699, 0, 0]], "relaxed_in": "r²SCAN", "starting_structure": "a calculated one from the Materials Project"}, "values": {"bulk_modulus_GPa": 135, "shear_modulus_GPa": 64.7, "young_modulus_GPa": 167, "poisson_ratio": 0.29, "elastically_stable": true, "elastic_constants_GPa": {"C11": 275, "C12": 65.0, "C44": 46.3}, "density_g_per_cm3": 6.52, "hydrostatic_bulk_modulus_GPa": 135, "bulk_modulus_bounds_GPa": [135, 135], "shear_modulus_bounds_GPa": [59.7, 69.8], "universal_anisotropy_index": 0.84, "bulk_over_shear_modulus": 2.09, "young_moduli_along_x_y_z_GPa": [250, 250, 250], "linear_compressibilities_along_x_y_z_per_TPa": [2.47, 2.47, 2.47], "longitudinal_sound_speed_km_per_s": 5.82, "transverse_sound_speed_km_per_s": 3.15, "mean_sound_speed_km_per_s": 3.52, "debye_temperature_K": 414, "minimum_lattice_thermal_conductivity_W_per_m_K": 1.1}, "measured": ["Measured: density 6.676 g/cm³."], "ground_state": {"method": "r²SCAN", "program": "our DFT code", "energy_above_hull_meV_per_atom": 8, "magnetic_order_without_4f_moments": "none"}, "notes_on_the_results": {"notes": ["The remaining notes are on the crystal's structure and ground state.", "The crystal lies 8 meV per atom above another structure of this formula, one from the Materials Project in space group R-3."]}, "run_times": {"this_property": ["Our DFT code, r²SCAN relaxation in a fixed cell for the elastic constants, 3 runs (10 atoms, 5×5×5 k-mesh): from 7 s (2 steps) to 33 s (4 steps) on 4 vCPUs (Intel Xeon), summing to 70 s."]}}